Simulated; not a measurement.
{"formula": "K2AgNbS4", "space_group": "Fddd", "property": "band gap under pressure", "method": {"name": "r²SCAN+rVV10, from cells of slightly less and more volume with the shape and atoms relaxed, at 0 K", "program": "dft", "known_error": "In our tests of r²SCAN on nine mostly stiff crystals without moments, the gap's dE/d ln V was on average 1.0 eV from the measured one and its dE/dP 7 meV per GPa, though a soft crystal's error per GPa can be many times that."}, "notes": ["The remaining notes are on the crystal's structure and ground state.", "r²SCAN+rVV10 puts Cu's and Ag's filled d levels too high, so such a compound's gap is typically 0.6 to 1.1 eV too narrow, and can close."], "caution": "Some of these results are doubtful; see the notes after them.", "structure": {"origin_choice": 2, "cell": {"a": 5.889, "b": 13.079, "c": 22.374}, "sites": [["K", "16g", 0.125, 0.125, 0.4434], ["Ag", "8a", 0.125, 0.125, 0.125], ["Nb", "8b", 0.125, 0.125, 0.625], ["S", "32h", 0.0904, 0.2701, 0.9343]], "relaxed_in": "r²SCAN+rVV10", "starting_structure": "a measured one from the Crystallography Open Database"}, "values": {"gap_slope_with_pressure_meV_per_GPa": -18.8, "gap_slope_with_log_volume_eV": 0.4, "least_direct_gap_slope_with_log_volume_eV": 0.4, "hydrostatic_bulk_modulus_GPa": 21.0}, "ground_state": {"method": "r²SCAN+rVV10", "program": "dft", "energy_above_hull_meV_per_atom": 0, "band_gap_eV": 2.4, "magnetic_order": "none"}, "notes_on_the_results": {"notes": ["With 2% less and more volume (steps of 0.02 in ln V), and the shape and atoms relaxed, the pressure changes by +0.44 and −0.40 GPa, which is a bulk modulus of 21.0 GPa. Each 1% of volume changes a by 0.15%, b by 0.45% and c by 0.41%.", "The r²SCAN+rVV10 gap changes by −9 meV when squeezed and by +7 meV when stretched, so dE/d ln V is 0.40 eV and dE/dP is −18.8 meV per GPa.", "The gap stays direct, so the least direct gap has nearly the same slope.", "Its elastic constants didn't settle whether the structure is mechanically stable, and these results are for it with its symmetry kept.", "A slope of under 1 eV in the volume is within the method's error, so even its sign is unsure."]}, "run_times": {"this_property": ["r²SCAN+rVV10 relaxation in a fixed cell, 6 runs (16 atoms, 120 k-points): from 14 s (3 steps) to 28 s (4 steps) on 16 vCPUs (AMD EPYC), summing to 2.0 min.", "r²SCAN+rVV10 single point with band energies, 3 runs (16 atoms, 20 k-points, bands at 24 k-points): 9 to 11 s each on 16 vCPUs (AMD EPYC), summing to 30 s.", "Together these used 40 vCPU-minutes."]}}